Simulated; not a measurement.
{"formula": "MnSbPoO6", "space_group": "Cc", "property": "magnetic ground state among collinear orders", "method": {"name": "r²SCAN+U (U = 1.7 eV on Mn)", "program": "dft", "known_error": "On oxides and halides with a U in our tests, it told rightly whether a magnet has a net moment or is an antiferromagnet in 158 of 184, missed measured ordered moments by 0.3 μB on average, and gave an order to 10 of 11 that really have none."}, "notes": ["The moments are spins alone, and a site's is that within a sphere whose radius is about 0.4 of its atom's shortest bond.", "A label such as O4 counts that element's sites, in the structure's order.", "The values with spin–orbit coupling rest on a further run, with no atom moved and the spins started along c. All the others leave it out.", "Nearly all the compounds of Po from which the hull is built are copies of like elements' compounds, so a missing competing phase is likelier than usual.", "Without spin–orbit coupling, the gap in r²SCAN+U of a compound of Pb, Bi or Po can be far wider than the real one, as it is in PbTe and Bi₂Te₃.", "With spin–orbit coupling a gap in r²SCAN+U is usually too narrow, so it needn't be nearer the real one than the gap without.", "With a U, an order of the d orbitals can distort a crystal far more than it really does."], "caution": "Some of these results are doubtful; see the notes after them.", "structure": {"cell": {"a": 5.169, "b": 9.152, "c": 9.561, "beta": 91.11}, "sites": [["Mn", "4a", 0, 0.1642, 0], ["Sb", "4a", 0.0003, 0.1666, 0.5002], ["Po", "4a", 0.483, 0.0038, 0.2502], ["O", "4a", 0.1479, 0.0134, 0.3757], ["O", "4a", 0.1709, 0.3126, 0.8926], ["O", "4a", 0.1756, 0.321, 0.3927], ["O", "4a", 0.311, 0.1671, 0.6237], ["O", "4a", 0.3209, 0.1785, 0.1143], ["O", "4a", 0.3614, 0.4973, 0.6025]], "relaxed_in": "r²SCAN+U (U = 1.7 eV on Mn)", "starting_structure": "a guess, made by putting other elements into another crystal's structure, with its cell estimated from like compounds, by learned potentials and a fit to DFT's volumes"}, "values": {"magnetic_order": "ferromagnetic", "kind_of_order_is_decided_in_this_method": true, "net_moment_μB_per_formula_unit": 4.0, "magnetisation_T": 0.41, "site_moments_μB": {"Mn": 3.34, "O4": 0.04, "O1": 0.04}, "with_spin_orbit": {"sizes_of_spin_moments_μB": {"Mn": 3.33}, "net_spin_moment_μB_per_formula_unit": 3.99}, "without_it_on_the_same_k_points": {"sizes_of_spin_moments_μB": {"Mn": 3.34}, "net_spin_moment_μB_per_formula_unit": 4.0}, "list_of_orders": [{"order": "parallel spins", "energy_meV_per_magnetic_atom": 0}, {"order": "spins opposed in none of the Mn–Mn pairs at 5.17 Å, none at 5.26 Å and half at 5.61 Å", "energy_meV_per_magnetic_atom": 1.1}, {"order": "spins opposed in all of the Mn–Mn pairs at 5.17 Å, half at 5.26 Å and half at 5.61 Å", "energy_meV_per_magnetic_atom": 2.1}, {"order": "spins opposed in none of the Mn–Mn pairs at 5.17 Å, none at 5.26 Å and all at 5.61 Å", "energy_meV_per_magnetic_atom": 2.3}]}, "ground_state": {"method": "r²SCAN+U", "program": "dft", "energy_above_hull_meV_per_atom": 25}, "notes_on_the_results": {"notes": ["By their coarse meshes of k-points, the list's energies can be several meV off.", "The crystal's relaxation began in space group P-31c with 18 atoms in the primitive cell, and didn't keep that symmetry.", "This is the lowest state found from 11 collinear starts. The list's distances and energies, per Mn, are from rougher runs with fewer k-points, on the structure relaxed from parallel spins. With the two compared states relaxed and with the full k-points, the best other state lies 1.1 meV per Mn higher. The list leaves out further states, from +2.8 up.", "The electrons with a U may settle in several states, and this is the lowest that a search found in this cell. The orbitals with a U have less symmetry than the starting structure, and the atoms were free to follow."]}}